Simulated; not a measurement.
{"formula": "RhIn3", "space_group": "P4_2/mnm", "property": "core-level shift in X-ray photoemission", "of": {"line": "In 3d", "reference": "indium, in space group 139"}, "method": {"name": "r²SCAN without spin–orbit coupling, with a core electron lifted to the Fermi level on one atom in a supercell of 32 atoms, and the valence electrons relaxed (ΔSCF). Our own script subtracts the reference crystal's result", "program": "VASP 6.6.1", "known_error": "In our tests on 43 lines of metals it missed the measured shifts by 0.3 eV on average, and Pd's and Pt's in intermetallics were about 0.6 too high."}, "notes": ["The sites of In are numbered as the structure lists them, and a value without a site is the mean over its atoms.", "A positive shift is a higher binding energy than the reference's. The initial-state part is from the level's depth in the ground state, and the screening part is positive where the hole is screened less well than in the reference. Satellites, vibrations and surfaces are left out.", "The level's depth is from the crystal's own cell, and the screening part from two runs of the supercell with the same settings, with the hole and without. There the hole's atom is a species of its own, and the others may have softer PAW files.", "The reference was calculated at its measured structure."], "caution": "The crystal's structure or ground state is in some doubt; see the notes after the results.", "structure": {"cell": {"a": 7.027, "c": 7.189}, "sites": [["Rh", "4f", 0.1561, 0.1561, 0], ["In", "4c", 0, 0.5, 0], ["In", "8j", 0.3485, 0.3485, 0.2579]], "relaxed_in": "r²SCAN", "starting_structure": "a calculated one from the Materials Project"}, "values": {"binding_energy_from_the_fermi_level_eV": 444.19, "binding_energy_shift_eV": 0.29, "initial_state_part_eV": 0.19, "screening_part_eV": 0.11, "binding_energy_from_the_fermi_level_by_site_eV": {"In1": 444.25, "In2": 444.17}, "binding_energy_shift_by_site_eV": {"In1": 0.35, "In2": 0.27}, "initial_state_part_by_site_eV": {"In1": 0.27, "In2": 0.15}, "screening_part_by_site_eV": {"In1": 0.08, "In2": 0.12}, "counted_from": "the Fermi level", "reference_counted_from": "the Fermi level"}, "ground_state": {"method": "r²SCAN", "program": "our DFT code", "energy_above_hull_meV_per_atom": 0, "magnetic_order": "none"}, "notes_on_the_results": {"notes": ["The remaining notes are on the crystal's structure and ground state.", "Learned potentials relaxed some other structures of this formula and put them higher, and DFT didn't calculate them, so one may still be lower."]}, "run_times": {"this_property": ["VASP, r²SCAN ground state with its core levels, 2 runs: 42 s (1 atom, 20×20×20 k-mesh) and 8.5 min (16 atoms, 250 k-points) on 16 vCPUs (AMD EPYC).", "VASP, r²SCAN ΔSCF core-level binding energy from a ground state and a core-hole run, 3 runs (75 k-points): from 4.8 min (27 atoms) to 8.8 min (32 atoms) on 16 vCPUs (AMD EPYC), summing to 19 min.", "Together these used 7.6 vCPU-hours.", "Its runs, timed or not, include those on its reference."]}}